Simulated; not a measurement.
{"formula": "BaTiSi3O9", "space_group": "P-6c2", "property": "the elastic constants, and the bulk, shear and Young's moduli", "method": {"name": "small strains, starting from the crystal as relaxed in RPBE", "program": "our DFT code", "run_in": "RPBE", "as_run": ["Our DFT code strained the relaxed crystal, in RPBE."], "in_general": "The cell is strained slightly along each independent direction, its atoms are relaxed, and the elastic constants are read from the stresses, in the ground state's own method and magnetic order. The moduli are Hill's means for a dense polycrystal at 0 K. They say how a perfect crystal gives at first, and nothing of when it yields or breaks. Our DFT code, VASP or ABINIT gives the forces and stresses, and our own scripts fit the constants to them. Outside our DFT code they also relax the atoms, and they correct VASP's stress for its cutoff."}, "notes": ["Our DFT code strained the relaxed crystal, in RPBE."], "structure": {"cell": {"a": 6.783, "c": 9.952}, "sites": [["Ba", "2a", 0, 0, 0], ["Ti", "2c", "1/3", "2/3", 0], ["Si", "6k", 0.4504, 0.0455, 0.25], ["O", "6k", 0.4129, 0.2711, 0.25], ["O", "12l", 0.0954, 0.4228, 0.1132]], "relaxed_in": "RPBE", "starting_structure": "a measured one from the Crystallography Open Database"}, "values": {"bulk_modulus_in_GPa": 99, "shear_modulus_in_GPa": 54, "Young's_modulus_in_GPa": 137}, "notes_on_the_results": {"notes": ["Elastic constants in GPa (atoms relaxed under strains of about 1%, x along a and y in the plane of a and b): C₁₁ = 165, C₁₂ = 54.7, C₁₃ = 65.7, C₃₃ = 194, C₄₄ = 50.9.", "A polycrystal, by Hill's mean: bulk modulus 99.1 GPa, shear modulus 53.8 GPa, Young's modulus 137 GPa, Poisson's ratio 0.27."]}, "run_times": {"this_calculation": ["Our DFT code, RPBE relaxation in a fixed cell for the elastic constants, 5 runs (28 atoms, 75 k-points): from 11 s (1 step) to 30 s (6 steps) on 16 vCPUs, summing to 1.7 min."]}}